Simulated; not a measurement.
{"fragment": "Ta(HI)(NH)I2", "formula": "TaH2NI3", "face": "ε-TaN(10-11)", "about": "Part of a network of reactions for the thermal atomic layer deposition of TaN on itself. The slab was cut from the crystal at rev-vdW-DF2's lattice (a = 5.210, c = 2.913 Å), and is 9.2 Å thick, with its lowest 58% of atoms held and N outermost. In rev-vdW-DF2 it had the lowest surface energy of 12 endings with the film's own formula, of 4 low-index faces that aren't polar, each in its smallest cell. In rev-vdW-DF2's tests of this slab with Cl, CO and an adatom, a finer k-mesh than the energies' moved an energy of adsorption by up to 0.02 eV (0.7%), a wider cell (where the site was the same) by 0.006 eV (0.3%), and more held layers by 0.03 eV (1.1%), where the percentages are of those energies' mean size. Vibrations are taken on a rigid slab, so by the reduced mass the stretch of a bond to one of its N, other than H's, can be a quarter or more too low. The film is taken to be this form of the crystal, though it may grow in another, or be amorphous.", "method": "Plane-wave PAW DFT. rev-vdW-DF2 made the structures and vibrations, from starts that learned potentials proposed, and r²SCAN+rVV10, optB88-vdW and RPBE are single points on those structures. optB88-vdW is close kin to rev-vdW-DF2, so their agreement shows little, and RPBE has no dispersion, so it binds large fragments too weakly. A star marks what is adsorbed. Each fragment is alone in its cell on a clean face, where a film that grows is crowded and rough. Energies are electronic, with no zero-point energy unless they say so. The slab is Ta48N48, with its lowest 56 atoms held, in a cell of 1.12 nm² by 27.5 Å, with a dipole correction. Its k-mesh is 2×2 shifted for structures and 3×3 shifted for energies, which are extrapolated from a Gaussian smearing of 0.2 eV. Each energy had a search for lower electronic states. rev-vdW-DF2's also tested for a magnet, and the other methods have spin only where it found one. Free molecules and solids were relaxed in rev-vdW-DF2 too, in cells and meshes of their own, and each method has one cutoff for them and the slab. Atoms count as bonded within 1.22 times the sum of their covalent radii plus 0.1 Å, and hollows of different stacking aren't told apart. Wavenumbers are with the slab held still, so by the reduced mass the stretch of a bond to one of its atoms is too low, by up to about half where that atom is much the lighter.", "search": "The learned potential PET-MAD relaxed 112 starts, which were made by docking it at random sites. It then tried 96 changes to the lowest. Another learned potential relaxed 144 more starts. DFT relaxed 5 of the proposed structures.", "known_errors": ["Against 9 binding energies of H, O and small molecules on Ru, Rh and Ir, derived from measurements, the mean absolute error was 0.33 eV (29% of the mean size) in rev-vdW-DF2, 0.49 (43%) in r²SCAN+rVV10, 0.33 (29%) in optB88-vdW and 0.29 (25%) in RPBE. In rev-vdW-DF2, all of them were too strong. RPBE's error is mostly that of NH₃ and two alkanes, which it binds too weakly or not at all. In rev-vdW-DF2, 7 differences between them of over 0.2 eV (0.61 on average) were 25% off, and 100% had the right sign. So rev-vdW-DF2 missed our pass mark (0.2 eV and 25%, with differences under 50% off and 85% right in sign). Trends between faces are barely tested. No measured case had a halogen, a precursor or a large ligand, or was on Mo or a compound.", "In all 26 whole reactions that were checked against tabulated enthalpies (of metal halides, carbonyls and RuO₄), all four methods put the way from the gaseous precursor to the film too far uphill, by a mean 1.6 to 1.9 eV a molecule (47% to 57% of the mean size). Their spread doesn't show this error, and how it's shared among the steps is unknown.", "A random 75 early fragments were searched again, about three times as hard and from another seed. In rev-vdW-DF2 that found a state over 0.1 eV lower (3% of a mean formation energy) in 6 of them, by at most 0.8 eV. The larger ones among them had had about 50 to 65 starts on PET-MAD, where later ones have 112."], "first_starts_that_became_something_else_on_PET-MAD": {"Ta(NH)I2* + H* + I*": 42, "Ta(NH)I3* + H*": 26, "Ta(HI)(NH)I* + I*": 10, "Ta(NH)I* + H* + 2 I*": 9, "others": 15}, "formation_energy_eV": {"reaction": "Ta(solid) + 3 HI(g) + NH3(g) → Ta(HI)(NH)I2* + 2 H2(g)", "rev-vdW-DF2": -6.07, "r²SCAN+rVV10": -6.43, "optB88-vdW": -6.28, "RPBE": -3.9, "range": "2.53 eV, 45% of their mean size (0.36 eV without RPBE)", "signs": "agree"}, "in_rev-vdW-DF2": {"bonded": "Ta to 2 N and 4 Ta; I to 1 Ta; I to 2 Ta; N to 2 Ta", "bonds_to_the_slab_Å": {"Ta1–N(s)": [2.04, 2.08], "Ta1–Ta(s)": [2.78, 2.96, 3.19, 3.35], "I4–Ta(s)": [3.03], "I5–Ta(s)": [2.92, 3.22], "N6–Ta(s)": [2.15, 2.18]}, "own_bonds_Å": {"Ta1–I2": 2.97, "I2–H3": 1.65, "Ta1–I4": 2.91, "Ta1–I5": 2.9, "Ta1–N6": 2.2, "N6–H7": 1.04}, "bader_charge_e": -0.56, "bader_charges_e": {"Ta1": 1.57, "I2": 0.07, "H3": -0.05, "I4": -0.53, "I5": -0.52, "N6": -1.41, "H7": 0.31}, "work_function_eV": {"clean": 4.28, "with_it": 3.6}, "d_band_centre_of_the_bonded_atoms_when_clean_eV": 0.92, "largest_move_of_a_slab_atom_Å": 0.21, "wavenumbers_cm-1": "25 27 37 45 60 68 81 97 103 130 138 154 193 338 397 456 525 586 879 2007 3208", "structure_Å": "Ta1 0.00 0.00 1.02; I2 -1.07 -0.69 3.70; H3 -2.25 0.45 3.88; I4 1.26 2.41 2.07; I5 2.15 -1.80 1.73; N6 -1.85 1.12 0.63; H7 -2.61 0.59 1.09; Ta(s) -1.57 0.08 -1.27; Ta(s) 0.43 2.76 -0.82; Ta(s) 0.38 -2.55 -0.86; N(s) 0.49 0.72 -0.88; Ta(s) 2.55 0.06 -0.49; N(s) -1.12 -1.51 0.21; Ta(s) -2.75 2.72 -0.49"}, "doubts": ["Some of these results are doubtful; see the notes after them."], "notes_on_the_results": {"doubts": ["In DFT 4 of its 5 starts didn't stay whole, and the lowest of those became Ta(NH)I2* + H* + I*, so this minimum may be a high and short-lived one, whose energy is no guide to how strongly the face binds it."]}, "run_times": ["a search for a fragment's poses with the learned potential PET-MAD (103 atoms): 1,055 s on 16 vCPUs (AMD EPYC).", "relaxations with a learned potential, and not DFT (103 atoms): 36 s on one shared H100.", "rev-vdW-DF2 relaxation of a slab, 6 runs (96 to 103 atoms): 72 to 738 s each on 16 vCPUs (AMD EPYC).", "rev-vdW-DF2 single point on a slab, with a search for lower electronic states, 3 runs (96 to 103 atoms): 88 to 763 s each on 16 vCPUs (AMD EPYC, Intel Xeon).", "r²SCAN+rVV10 single point on a slab, with a search for lower electronic states, 2 runs (96 to 103 atoms): 280 to 592 s each on 16 vCPUs (AMD EPYC, Intel Xeon).", "optB88-vdW single point on a slab, with a search for lower electronic states, 2 runs (96 to 103 atoms): 104 to 127 s each on 16 vCPUs (AMD EPYC, Intel Xeon).", "RPBE single point on a slab, with a search for lower electronic states, 2 runs (96 to 103 atoms): 103 to 266 s each on 16 vCPUs (Intel Xeon).", "rev-vdW-DF2 force constants of an adsorbate by finite differences in the DFT code, 2 runs (103 atoms): 623 to 1,019 s each on 16 vCPUs (AMD EPYC, Intel Xeon)."]}